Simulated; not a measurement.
{"formula": "ZrPTe", "space_group": "P4/nmm", "property": "relaxed structure and formation energy", "method": {"name": "r²SCAN+rVV10", "program": "dft", "known_error": "On layered crystals in our tests, it missed measured formation enthalpies by 0.08 eV per atom and volumes by 1.9% on average. Its competing phases and elements may have used any of our builds. Put on one zero, their energies agreed within 0.13 meV per atom in nine of ten, but about one magnetic run in fifty ended in another state."}, "notes": ["A learned potential took the relaxation's first steps, and DFT finished it. No distortion of lower symmetry was looked for, except any that an order of spins or orbitals brings, so the crystal may be unstable against one.", "The values with spin–orbit coupling rest on a further run, with no atom moved. All the others leave it out.", "The hull is built from a list of measured and predicted phases of these elements, in the same method. Most of those were relaxed by a learned potential and then loosely by DFT, which in a few left the potential's cell as it was.", "In our tests the cohesive energies of 22 transition metals missed by 0.4 eV per atom on average, and a compound carries its elements' errors in proportion.", "The states at the Fermi level are averaged over about 0.1 eV.", "Our list of phases has no other structure of this formula, so none was compared."], "structure": {"origin_choice": 2, "cell": {"a": 3.712, "c": 9.931}, "sites": [["Zr", "2c", 0.25, 0.25, 0.1943], ["P", "2a", 0.75, 0.25, 0], ["Te", "2c", 0.25, 0.25, 0.661]], "relaxed_in": "r²SCAN+rVV10", "before_relaxation": {"source": "a calculated one from the Alexandria database", "space_group": "P4/nmm", "origin_choice": 2, "cell": {"a": 3.718, "c": 10.364}, "sites": [["Zr", "2c", 0.25, 0.25, 0.1879], ["P", "2a", 0.75, 0.25, 0], ["Te", "2c", 0.25, 0.25, 0.671]]}}, "values": {"formation_energy_eV_per_atom": -1.087, "energy_above_hull_meV_per_atom": 9, "cohesive_energy_eV_per_atom": 5.1, "band_gap_eV": 0.0, "states_at_fermi_level_per_eV_per_atom": 0.23, "unenhanced_sommerfeld_coefficient_mJ_per_K2_per_mol_of_atoms": 0.55, "density_g_per_cm3": 6.06, "volume_Å3_per_atom": 22.81, "magnetic_order": "none", "formation_energy_with_spin_orbit_eV_per_atom": -1.084, "band_gap_with_spin_orbit_eV": 0.0, "states_at_fermi_level_with_spin_orbit_per_eV_per_atom": 0.23, "dimensions_of_bonding": 2, "is_polar": false, "nearest_neighbours_Å": {"P–P": 2.62, "Zr–P": 2.68, "Zr–Te": 2.99}, "neighbours": {"Zr": "4 P at 2.68 Å and 4 Te at 2.99 Å", "P": "4 P at 2.62 Å and 4 Zr at 2.68 Å", "Te": "4 Zr at 2.99 Å"}, "shortest_distances_of_other_pairs_Å": {"Zr–Zr": 3.71}, "lowest_mixture_of_other_formulas": [{"formula": "ZrP2", "space_group": "Pnma", "share_of_atoms": 0.4, "formation_energy_eV_per_atom": -1.115, "structure_is_from": "the Materials Project"}, {"formula": "Zr2PTe2", "space_group": "R-3m", "share_of_atoms": 0.333, "formation_energy_eV_per_atom": -1.288, "structure_is_from": "the Materials Project"}, {"formula": "ZrTe3", "space_group": "P2_1/m", "share_of_atoms": 0.267, "formation_energy_eV_per_atom": -0.831, "structure_is_from": "the Materials Project"}], "energy_above_that_mixture_meV_per_atom": 9}, "notes_on_the_results": {"notes": ["Through its 4 P and 4 Te, Zr shares faces with 4 Zr, edges with 4 Zr, and corners with 4 Zr.", "The strongest bonds, judged by their lengths, form layers, and the shortest contact between those is Te–Te at 4.14 Å.", "The formation energy is relative to ω-Zr (lower in r²SCAN+rVV10 than its usual form), black P (measured enthalpies usually start from red P or else from white P, which lies higher) and trigonal Te.", "No lower state came from starting with parallel spins."]}, "run_times": {"relaxation_and_ground_state": ["The learned potential PET-MAD, first guess at the structure, which DFT may not use (6 atoms): 15 s on 4 vCPUs (AMD EPYC).", "r²SCAN+rVV10 single point, 4 runs (6 atoms): from 7 s (256 k-points, light settings) to 10 s (256 k-points, spin-polarised, light settings) on 4 vCPUs (AMD EPYC), summing to 33 s.", "r²SCAN+rVV10 relaxation (6 atoms, 256 k-points, 8 steps): 22 s on 4 vCPUs (AMD EPYC).", "r²SCAN+rVV10 relaxation (6 atoms, 845 k-points, 6 steps): 14 s on 16 vCPUs (AMD EPYC).", "r²SCAN+rVV10 single point with band energies (6 atoms, 324 k-points, bands at 164 k-points): 6 s on 16 vCPUs (AMD EPYC).", "r²SCAN+rVV10 single point with density of states (6 atoms, 128 k-points, 1,024-point k-mesh for the density of states): 13 s on 4 vCPUs (AMD EPYC).", "r²SCAN+rVV10+SOC single point with density of states (6 atoms, 128 k-points, 1,024-point k-mesh for the density of states): 13 s on 16 vCPUs (AMD EPYC).", "Together these used 14 vCPU-minutes."]}}